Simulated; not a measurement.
{"formula": "YRhSn3", "space_group": "I4mm", "property": "relaxed structure and formation energy", "method": {"name": "r²SCAN", "program": "dft", "known_error": "On alloys and other crystals with few anions or none in our tests, it missed measured formation enthalpies by 0.05 eV per atom and volumes by 1.5% on average. Its competing phases and elements may have used any of our builds. Put on one zero, their energies agreed within 0.13 meV per atom in nine of ten, but about one magnetic run in fifty ended in another state."}, "notes": ["The values with spin–orbit coupling rest on a further run, with no atom moved. All the others leave it out.", "The hull is built from a list of measured and predicted phases of these elements, in the same method. Most of those were relaxed by a learned potential and then loosely by DFT, which in a few left the potential's cell as it was.", "In our tests the cohesive energies of 22 transition metals missed by 0.4 eV per atom on average, and a compound carries its elements' errors in proportion.", "The states at the Fermi level are averaged over about 0.1 eV.", "A label such as Sn1 counts that element's sites, in the structure's order.", "The formation energy is relative to hcp Y (ferromagnetic in r²SCAN, unlike the real metal; the moments lower that metal by about 40 meV per Y atom), fcc Rh and grey Sn.", "Our list of phases has no other structure of this formula, so none was compared.", "r²SCAN puts grey tin, the reference for Sn, about 0.1 eV per atom too far below white tin, the metal (against the real difference in Mehl et al., arXiv:2010.07168). So a metal's formation energy can be about 0.1 eV too high for each Sn atom, as our fit to measured intermetallics also finds, with a wide scatter. That changes its energy above the hull only where elemental Sn is a competing phase."], "caution": "Some of these results are doubtful; see the notes after them.", "structure": {"cell": {"a": 4.714, "c": 10.949}, "sites": [["Y", "2a", 0, 0, 0], ["Rh", "2a", 0, 0, 0.3242], ["Sn", "2a", 0, 0, 0.5529], ["Sn", "4b", 0, 0.5, 0.23]], "relaxed_in": "r²SCAN", "before_relaxation": {"source": "a guess, made by putting other elements into a structure that a learned potential had relaxed, and scaling its cell", "space_group": "I4mm", "cell": {"a": 4.701, "c": 11.01}, "sites": [["Y", "2a", 0, 0, 0], ["Rh", "2a", 0, 0, 0.3436], ["Sn", "2a", 0, 0, 0.5819], ["Sn", "4b", 0, 0.5, 0.2331]]}}, "values": {"formation_energy_eV_per_atom": -0.484, "energy_above_hull_meV_per_atom": 171, "cohesive_energy_eV_per_atom": 4.35, "band_gap_eV": 0.0, "states_at_fermi_level_per_eV_per_atom": 0.31, "unenhanced_sommerfeld_coefficient_mJ_per_K2_per_mol_of_atoms": 0.73, "density_g_per_cm3": 7.48, "volume_Å3_per_atom": 24.33, "magnetic_order": "none", "formation_energy_with_spin_orbit_eV_per_atom": -0.482, "band_gap_with_spin_orbit_eV": 0.0, "states_at_fermi_level_with_spin_orbit_per_eV_per_atom": 0.3, "dimensions_of_bonding": 3, "is_polar": true, "nearest_neighbours_Å": {"Rh–Sn": 2.5, "Y–Sn": 3.38}, "neighbours": {"Y": "12 Sn (4 at 3.38, 4 at 3.45 and 4 at 3.78 Å) and 5 Rh (1 at 3.55 and 4 at 3.85 Å)", "Rh": "5 Sn (1 at 2.50 and 4 at 2.57 Å) and 5 Y (1 at 3.55 and 4 at 3.85 Å)", "Sn1": "1 Rh at 2.50 Å, 4 Sn at 3.05 Å and 4 Y at 3.38 Å", "Sn2": "2 Rh at 2.57 Å (133° apart), 6 Sn (2 at 3.05 and 4 at 3.33 Å) and 4 Y (2 at 3.45 and 2 at 3.78 Å)"}, "lowest_mixture_of_other_formulas": [{"formula": "Y7Rh6Sn23", "space_group": "P-3m1", "share_of_atoms": 0.686, "formation_energy_eV_per_atom": -0.613, "structure_is_by_analogy": true}, {"formula": "Y2Rh3Sn5", "space_group": "Cmc2_1", "share_of_atoms": 0.286, "formation_energy_eV_per_atom": -0.755, "structure_is_from": "the Materials Project"}, {"formula": "YSn2", "space_group": "Cmcm", "share_of_atoms": 0.029, "formation_energy_eV_per_atom": -0.639, "structure_is_from": "the Materials Project"}], "energy_above_that_mixture_meV_per_atom": 171}, "notes_on_the_results": {"notes": ["DFT reaches this structure both by itself and after a learned potential has taken the relaxation's first steps. No distortion of lower symmetry was looked for, except any that an order of spins or orbitals brings, so the crystal may be unstable against one.", "In a separate calculation of its elastic constants at 0 K, a strain lowered the structure's energy, so it came out mechanically unstable. These values are for it undistorted.", "No lower state came from starting with parallel or opposed spins."]}, "run_times": {"relaxation_and_ground_state": ["The learned potential PET-MAD, first guess at the structure, which DFT may not use (5 atoms): 9 s on 4 vCPUs (Intel Xeon).", "r²SCAN single point, 9 runs: from 4 s (5 atoms, 256 k-points, light settings) to 18 s (10 atoms, 128 k-points, spin-polarised, light settings) on 4 vCPUs (AMD EPYC), summing to 79 s.", "r²SCAN single point (10 atoms, 128 k-points, spin-polarised, light settings): 11 s on 16 vCPUs (Intel Xeon).", "r²SCAN relaxation, 2 runs (5 atoms, 6 steps): 9 s (128 k-points) and 12 s (400 k-points) on 4 vCPUs (AMD EPYC).", "r²SCAN single point with band energies (5 atoms, 400 k-points, bands at 153 k-points): 11 s on 4 vCPUs (AMD EPYC).", "r²SCAN single point with density of states (5 atoms, 147 k-points, 1,176-point k-mesh for the density of states): 7 s on 4 vCPUs (AMD EPYC).", "r²SCAN+SOC single point with density of states (5 atoms, 147 k-points, 1,176-point k-mesh for the density of states): 17 s on 16 vCPUs (AMD EPYC).", "Together these used 16 vCPU-minutes."]}}